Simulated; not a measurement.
{"formula": "Y4GaCBi", "space_group": "Cmcm", "property": "Bader charges", "method": {"name": "r²SCAN, with Bader's analysis of the density", "program": "our DFT code", "known_error": "In our tests on over 100 crystals, our DFT code's and VASP's mean charges of an element differed by 0.01 e in the median, and by about 0.3 e at most, in perchlorates, where our DFT code's match a calculation with all the electrons."}, "notes": ["Sites are numbered by element in the order of the structure's list, and are given only where an element's atoms differ by 0.05 e or more.", "A Bader charge is not an oxidation state: in a salt it's usually smaller, and in an alloy it also counts how the atoms share the space.", "Our own script averages the atoms' charges, and gives any maximum of the density on a bond between two like atoms of a non-metal or metalloid to those atoms.", "Electrons between the atoms, as in an electride, count as an atom's unless the density has a maximum there.", "The values leave out spin–orbit coupling."], "values": {"mean_charges_e": {"Y": 1.62, "Ga": -2.25, "C": -2.31, "Bi": -1.93}, "charges_of_unlike_sites_e": {"Y1": 1.65, "Y2": 1.63, "Y3": 1.6}, "mean_basin_volumes_Å3": {"Y": 17.6, "Ga": 43.6, "C": 18.3, "Bi": 46.9}}, "structure": {"cell": {"a": 6.749, "b": 15.71, "c": 6.756}, "sites": [["Y", "4c", 0, 0.082, 0.25], ["Y", "4c", 0, 0.406, 0.25], ["Y", "8d", 0.25, 0.25, 0], ["Ga", "4c", 0, 0.8841, 0.25], ["C", "4c", 0, 0.2502, 0.25], ["Bi", "4c", 0, 0.606, 0.25]], "relaxed_in": "r²SCAN", "starting_structure": "a calculated one from the Alexandria database"}, "ground_state": {"method": "r²SCAN", "program": "our DFT code", "energy_above_hull_meV_per_atom": 27, "magnetic_order": "none"}, "run_times": {"this_property": ["Our DFT code, r²SCAN single point with Bader charges (14 atoms, 288 k-points): 14 s on 16 vCPUs (AMD EPYC)."]}}